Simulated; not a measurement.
{"formula": "SrNiOS", "space_group": "P4/nmm", "property": "band gap and magnetic moments under pressure", "method": {"name": "r²SCAN, from cells of slightly less and more volume with the shape and atoms relaxed, at 0 K", "program": "dft", "known_error": "In our tests of r²SCAN on nine mostly stiff crystals without moments, the gap's dE/d ln V was on average 1.0 eV from the measured one and its dE/dP 7 meV per GPa, though a soft crystal's error per GPa can be many times that, and those tests say nothing of a magnet's slopes."}, "notes": ["The remaining notes are on the crystal's structure and ground state.", "r²SCAN can choose the wrong magnetic order, or give one to a crystal that really has none."], "caution": "The crystal's structure or ground state is in some doubt; see the notes after the results.", "structure": {"origin_choice": 2, "cell": {"a": 4.04, "c": 8.425}, "sites": [["Sr", "2c", 0.25, 0.25, 0.2977], ["Ni", "2c", 0.25, 0.25, 0.9361], ["O", "2a", 0.75, 0.25, 0], ["S", "2c", 0.25, 0.25, 0.6596]], "relaxed_in": "r²SCAN", "starting_structure": "a calculated one from the Open Quantum Materials Database"}, "values": {"gap_slope_with_pressure_meV_per_GPa": -23.9, "gap_slope_with_log_volume_eV": 1.77, "least_direct_gap_slope_with_log_volume_eV": 1.74, "log_moment_slope_with_log_volume": 0.11, "hydrostatic_bulk_modulus_GPa": 73.8}, "ground_state": {"method": "r²SCAN", "program": "dft", "energy_above_hull_meV_per_atom": 210, "band_gap_eV": 0.72, "magnetic_order": "antiferromagnetic"}, "notes_on_the_results": {"notes": ["With 2% less and more volume (steps of 0.02 in ln V), and the shape and atoms relaxed, in the same magnetic order, the pressure changes by +1.55 and −1.40 GPa, which is a bulk modulus of 73.8 GPa. Each 1% of volume changes a by 0.23% and c by 0.53%.", "The r²SCAN gap changes by −37 meV when squeezed and by +34 meV when stretched, so dE/d ln V is 1.77 eV and dE/dP is −23.9 meV per GPa.", "The least direct gap changes by −36 meV when squeezed and by +33 meV when stretched, so its dE/d ln V is 1.74 eV and its dE/dP is −23.6 meV per GPa.", "The integral of the spin density's size, which is 0.46 μB per atom, changes by −0.24% when squeezed and by +0.22% when stretched, so d ln m/d ln V is 0.11.", "The remaining notes are on the crystal's structure and ground state.", "Without a U, the gap in r²SCAN of a compound with moments on an open d shell can be several times too narrow."]}, "run_times": {"this_property": ["r²SCAN relaxation in a fixed cell, 6 runs (16 atoms, 150 k-points, spin-polarised): from 14 s (1 step) to 23 s (4 steps) on 16 vCPUs (AMD EPYC), summing to 1.8 min.", "r²SCAN single point with band energies, 3 runs (16 atoms, 150 k-points, bands at 48 k-points, spin-polarised): 11 to 18 s each on 16 vCPUs (AMD EPYC), summing to 46 s.", "Together these used 41 vCPU-minutes."]}}